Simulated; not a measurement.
{"formula": "Rb(H2SeO3)(HSeO3)", "space_group": "P2_12_12_1", "property": "relaxed structure and ground state", "method": {"name": "PBE", "program": "VASP 6.6.1", "in_general": "The crystal is relaxed with density functional theory in VASP, a plane-wave PAW code, using PBE, a GGA functional, with spin. DFT starts from a learned potential's guess (PET-MAD or PET-OMat) where that lies near the starting structure, and from the starting structure too where the guess goes far. A few collinear magnetic orders are tried wherever a moment survives, and the relaxation keeps the starting symmetry unless such an order lowers it. All this is at 0 K, for perfectly ordered crystals, without zero-point energy, spin–orbit coupling, a Hubbard U or long-range dispersion forces. VASP gives the energies, forces and stresses, and our own optimiser moves the atoms and the cell, with the stress corrected for the finite cutoff."}, "structure": {"cell": {"a": 6.096, "b": 6.57, "c": 18.323}, "sites": [["Rb", "4a", 0.0193, 0.0192, 0.3384], ["H", "4a", 0.0222, 0.2414, 0.7185], ["H", "4a", 0.1624, 0.0373, 0.1353], ["H", "4a", 0.2342, 0.7, 0.512], ["Se", "4a", 0.0215, 0.9267, 0.9948], ["Se", "4a", 0.0446, 0.4471, 0.8525], ["O", "4a", 0.0104, 0.4424, 0.4126], ["O", "4a", 0.0646, 0.7104, 0.8279], ["O", "4a", 0.1713, 0.3211, 0.7852], ["O", "4a", 0.216, 0.5632, 0.5384], ["O", "4a", 0.2328, 0.9029, 0.6752], ["O", "4a", 0.233, 0.0833, 0.9743]], "relaxed_in": "PBE", "starting_structure": "a measured one from the Crystallography Open Database", "before_relaxation": {"space_group": "P2_12_12_1", "cell": {"a": 5.899, "b": 6.243, "c": 17.909}, "sites": [["Rb", "4a", 0.0121, 0.0163, 0.3322], ["H", "4a", 0.0215, 0.252, 0.7205], ["H", "4a", 0.1486, 0.0346, 0.1354], ["H", "4a", 0.232, 0.7093, 0.5114], ["Se", "4a", 0.0191, 0.9187, 0.9914], ["Se", "4a", 0.0337, 0.4536, 0.855], ["O", "4a", 0.027, 0.4393, 0.4147], ["O", "4a", 0.0588, 0.7203, 0.8285], ["O", "4a", 0.1729, 0.3248, 0.7889], ["O", "4a", 0.2067, 0.5674, 0.5417], ["O", "4a", 0.2417, 0.9059, 0.6752], ["O", "4a", 0.2425, 0.0708, 0.9733]]}}, "values": {"volume_Å3_per_atom": 15.29, "density_g_per_cm3": 3.1, "formation_energy_eV_per_atom": -1.049, "band_gap_eV": 4.15, "least_direct_gap_eV": 4.25, "magnetic_order": "none"}, "measured": ["Measured at an unlisted temperature: a = 5.899 Å, b = 6.243 Å and c = 17.909 Å (Kristallografiya 22, 69, 1977; COD 1530500). The relaxed volume is 11.3% larger. In the measured cell, the relaxed fractional coordinates put every atom within 0.12 Å of its measured place."], "notes_on_the_results": {"notes": ["Relaxed Rb(H₂SeO₃)(HSeO₃): space group P2_12_12_1, 48 atoms in the primitive cell, 15.29 Å³ per atom, 3.10 g/cm³", "Neighbours: Rb has 8 O at 2.97 to 3.39 Å [2 more O at 3.98 to 4.03 Å]. H1, H2 and H3 have 1 O at 1.02 to 1.05 Å, and face 1 O at 1.51 to 1.61 Å (O–H···O 171 to 177°). Se1 and Se2 have 3 O at 1.67 to 1.81 Å [SeO₃ trigonal pyramid]. O1 and O6 have 1 H at 1.51 to 1.60 Å on another atom, 1 Se at 1.69 to 1.71 Å and 1 Rb at 2.99 to 3.10 Å. O2 and O4 have 1 H at 1.02 to 1.03 Å, 1 Se at 1.79 to 1.81 Å and 1 Rb at 2.97 to 3.10 Å. O3 has 1 H at 1.61 Å on another atom, 1 Se at 1.67 Å and 2 Rb at 3.08 and 3.28 Å. O5 has 1 H at 1.05 Å, 1 Se at 1.79 Å and 2 Rb at 3.29 and 3.39 Å.", "Formation energy: −1.049 eV per atom, from bcc Rb (space group Im-3m), H₂ molecules, trigonal Se (space group P3_121) and O₂ molecules.", "Magnetism: no moments survive from a start with parallel spins.", "Band gap (PBE): 4.15 eV, indirect, from the zone-boundary point k = (0, 0.5, 0) to a point near k = (0.4, 0, 0). The least direct gap is 4.25 eV, at a point near k = (0.08, 0, 0). Here k is in the reciprocal axes of the conventional cell."]}, "run_times": {"this_calculation": ["The learned potential PET-MAD, first guess at the structure, which DFT may not use (48 atoms): 28 s on 4 vCPUs (AMD EPYC).", "VASP, PBE single point, 2 runs (48 atoms): 2.9 min (9 k-points, spin-polarised, light settings) and 4.6 min (32 k-points) on 32 vCPUs (AMD EPYC).", "The learned potential PET-OMat, finite-difference Hessian to precondition DFT's relaxation (48 atoms): 15 s on 4 vCPUs (Intel Xeon).", "VASP, PBE relaxation (48 atoms, 9 k-points, 8 steps): 10 min on 32 vCPUs (AMD EPYC).", "VASP, PBE single point with band energies (48 atoms, 12 k-points, bands at 65 k-points): 15 min on 32 vCPUs (AMD EPYC).", "Together these used 18 vCPU-hours."]}}